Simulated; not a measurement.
{"formula": "La2Fe4Co13", "space_group": "R3m", "property": "relaxed structure and formation energy", "method": {"name": "r²SCAN", "program": "dft", "known_error": "On magnetic metals in our tests, it missed measured formation enthalpies by 0.08 eV per atom and volumes by 2% on average. Its competing phases and elements may have used any of our builds. Put on one zero, their energies agreed within 0.13 meV per atom in nine of ten, but about one magnetic run in fifty ended in another state."}, "notes": ["A learned potential took the relaxation's first steps, and DFT finished it. No distortion of lower symmetry was looked for, except any that an order of spins or orbitals brings, so the crystal may be unstable against one.", "The hull is built from a list of measured and predicted phases of these elements, in the same method. Most of those were relaxed by a learned potential and then loosely by DFT, which in a few left the potential's cell as it was.", "In our tests the cohesive energies of 22 transition metals missed by 0.4 eV per atom on average, and a compound carries its elements' errors in proportion.", "The states at the Fermi level are averaged over about 0.1 eV.", "A label such as La1 counts that element's sites, in the structure's order.", "Our list of phases has no other structure of this formula, so none was compared.", "r²SCAN puts the magnetic metals Cr, Fe and Co too low in energy beside many of their compounds, so one that has been made can seem unstable, most of all where that element is among its competing phases. In our tests, the formation energies of CoSb, Co₂P, Zr₂Co, HfCo₂, FeGe, FeSi and Cr₃Si lay about 0.1 to 0.2 eV per atom above measured ones, but those of Pt's alloys with Cr or Fe (CrPt₃, FePt, FePt₃ and Fe₃Pt) lay about as far below.", "r²SCAN can give a metal moments that are too large, or that the real one lacks, and can choose the wrong order."], "values": {"formation_energy_eV_per_atom": -0.008, "energy_above_hull_meV_per_atom": 100, "cohesive_energy_eV_per_atom": 4.64, "band_gap_eV": 0.0, "states_at_fermi_level_per_eV_per_atom": 0.79, "unenhanced_sommerfeld_coefficient_mJ_per_K2_per_mol_of_atoms": 1.87, "density_g_per_cm3": 8.19, "volume_Å3_per_atom": 13.53, "magnetic_order": "ferromagnetic", "kind_of_order_is_decided_in_this_method": true, "net_moment_μB_per_formula_unit": 32.44, "dimensions_of_bonding": 3, "is_polar": true, "nearest_neighbours_Å": {"Fe–Co": 2.3, "Co–Co": 2.36, "La–Co": 3.02}, "neighbours": {"La1": "16 Co at 3.02 to 3.25 Å, 3 Fe at 3.20 Å and 1 La at 4.01 Å", "La2": "15 Co at 3.05 to 3.21 Å, 4 Fe (1 at 3.10 and 3 at 3.30 Å) and 1 La at 4.01 Å", "Fe1": "10 Co (1 at 2.30 and 9 at 2.63 Å), 3 Fe at 2.67 Å and 1 La at 3.10 Å", "Fe2": "9 Co at 2.42 to 2.56 Å, 1 Fe at 2.67 Å and 2 La at 3.20 and 3.30 Å [icosahedron]", "Co1": "4 Fe (1 at 2.30 and 3 at 2.56 Å), 9 Co (3 at 2.64 and 6 at 2.66 Å) and 1 La at 3.02 Å", "Co2": "6 Co (2 at 2.44, 2 at 2.46 and 2 at 2.73 Å), 3 Fe (2 at 2.46 and 1 at 2.63 Å) and 3 La (1 at 3.14, 1 at 3.20 and 1 at 3.21 Å) [distorted icosahedron]", "Co3": "2 Fe at 2.43 Å, 7 Co at 2.44 to 2.75 Å and 3 La (1 at 3.11, 1 at 3.16 and 1 at 3.25 Å) [distorted icosahedron]", "Co4": "7 Co at 2.36 to 2.75 Å, 3 Fe (1 at 2.42, 1 at 2.43 and 1 at 2.63 Å) and 2 La at 3.05 and 3.08 Å [distorted icosahedron]"}, "lowest_mixture_of_other_formulas": [{"formula": "Fe3Co4", "space_group": "I4/mmm", "share_of_atoms": 0.491, "formation_energy_eV_per_atom": -0.189, "structure_is_from": "Alexandria"}, {"formula": "LaCo3", "space_group": "R-3m", "share_of_atoms": 0.386, "formation_energy_eV_per_atom": -0.036, "structure_is_from": "Alexandria"}, {"formula": "LaCo13", "space_group": "Fm-3c", "share_of_atoms": 0.123, "formation_energy_eV_per_atom": -0.012, "structure_is_from": "the Materials Project"}], "energy_above_that_mixture_meV_per_atom": 100}, "structure": {"cell": {"a": 8.463, "c": 12.432}, "sites": [["La", "3a", 0, 0, 0], ["La", "3a", 0, 0, 0.3222], ["Fe", "3a", 0, 0, 0.5719], ["Fe", "9b", 0.1702, 0.8298, 0.4962], ["Co", "3a", 0, 0, 0.757], ["Co", "9b", 0.1681, 0.8319, 0.1565], ["Co", "9b", 0.1688, 0.8312, 0.831], ["Co", "18c", -0.0022, 0.2806, 0.6617]], "relaxed_in": "r²SCAN", "before_relaxation": {"source": "a guess, made by putting other elements into another crystal's structure, and relaxing or resizing it with learned potentials", "space_group": "R3m", "cell": {"a": 8.45, "c": 12.401}, "sites": [["La", "3a", 0, 0, 0], ["La", "3a", 0, 0, 0.3233], ["Fe", "3a", 0, 0, 0.5697], ["Fe", "9b", 0.1688, 0.8312, 0.4952], ["Co", "3a", 0, 0, 0.7567], ["Co", "9b", 0.1666, 0.8334, 0.1566], ["Co", "9b", 0.1685, 0.8315, 0.8331], ["Co", "18c", 0.0002, 0.2801, 0.6618]]}}, "notes_on_the_results": {"notes": ["The formation energy is relative to double hcp La, ferromagnetic bcc Fe and ferromagnetic fcc Co (lower in r²SCAN than its usual form).", "The relaxed crystal is itself among the listed phases, one built by analogy with a form of Nd₂Fe₄Co₁₃."]}, "run_times": {"relaxation_and_ground_state": ["The learned potential PET-OMat, first guess at the structure, which DFT may not use (19 atoms): 8 s on 4 vCPUs (Intel Xeon).", "r²SCAN single point (19 atoms, 50 k-points, spin-polarised): 2.0 min on 4 vCPUs (Intel Xeon).", "r²SCAN relaxation, 4 runs (19 atoms, 175 k-points, spin-polarised): from 50 s (6 steps) to 72 s (8 steps) on 16 vCPUs (Intel Xeon), summing to 4.0 min.", "r²SCAN single point (19 atoms, 175 k-points, light settings): 35 s on 4 vCPUs (Intel Xeon).", "r²SCAN single point, 47 runs (spin-polarised): from 11 s (19 atoms, 175 k-points, light settings) to 2.5 min (38 atoms, 98 k-points, light settings) on 16 vCPUs, summing to 34 min.", "r²SCAN single point with band energies (19 atoms, 400 k-points, bands at 110 k-points, spin-polarised): 88 s on 16 vCPUs (Intel Xeon).", "Together these used 11 vCPU-hours."]}}